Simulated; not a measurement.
{"formula": "ZnSn(SO4)3", "space_group": "R3c", "property": "spontaneous polarisation and its reversal", "method": {"name": "r²SCAN, by the Berry phase along a path from a relaxed non-polar structure, at 0 K", "program": "The DFT code, with our own scripts for that structure, the path, the branch and the barrier", "known_error": "The error of these figures isn't known, since our tests against measurement counted no such run."}, "notes": ["Of five far references that were found, DFT was given only the two that a learned potential, PET-OMat, chose after relaxing each itself. No value here is the potential's.", "References were sought only in the crystal's primitive cell. An antipolar order that needs a larger cell wasn't tried, and could lie far lower, even below the crystal.", "The search can miss a real ferroelectric, as in our tests it did NaNO₂, which reverses by turning its groups.", "Where a cation has a lone pair, as Pb, Bi and Sn can, r²SCAN can greatly overstate the polar distortion, as it did in PbTiO₃ and Sn₂P₂S₆.", "The values leave out spin–orbit coupling.", "The remaining notes are on the crystal's structure and ground state.", "The gap in r²SCAN is typically 20 to 30% too narrow, by our tests."], "caution": "Some of these results are doubtful; see the notes after them.", "structure": {"cell": {"a": 8.651, "c": 21.581}, "sites": [["Zn", "6a", 0, 0, -0.0067], ["Sn", "6a", 0, 0, 0.21], ["S", "18b", -0.0027, 0.2907, 0.1023], ["O", "18b", 0.0138, 0.1872, 0.7705], ["O", "18b", -0.0103, 0.1891, 0.0482], ["O", "18b", 0.1477, 0.4526, 0.8277], ["O", "18b", 0.161, 0.4606, 0.1048]], "relaxed_in": "r²SCAN", "starting_structure": "a calculated one from the Materials Project"}, "values": {"spontaneous_polarisation_μC_per_cm2": null, "switching_barrier_upper_bound_meV_per_atom": null, "polar_well_depth_upper_bound_meV_per_atom": null, "ideal_switching_field_upper_bound_MV_per_cm": null}, "ground_state": {"method": "r²SCAN", "program": "dft", "energy_above_hull_meV_per_atom": 0, "magnetic_order": "none"}, "notes_on_the_results": {"notes": ["This run failed a check, so its figures are only in these notes, as calculated, and aren't given as values. The route that was found is so long and so high that it says little of the crystal's own polarisation.", "The polarisation came out as 98.6 μC/cm², along +c. The polarisation is the change from the reference, a non-polar structure halfway to the reversed crystal, on the one branch that the Berry phase follows over 18 points of a path from there to the crystal, which are interpolated and not relaxed. It is the charge that this route carries, and one that moves other atoms, or turns whole molecules, can give another size or the opposite sign.", "Relaxed with its symmetry held, the reference has space group R-3c, and came out 119 meV per atom above the crystal.", "With its own axes and origin, it has a = 8.782 Å and c = 20.292 Å, with Zn at 6b (0, 0, 0), Sn at 6a (0, 0, 0.25), S at 18e (0.3104, 0, 0.25), O at 36f (0.0086, 0.1887, 0.9325) and O at 36f (0.0307, 0.211, 0.3059).", "From the reference to the crystal, the crystal's sites move along the polarisation by Zn +0.30, Sn −0.42, S +0.85, O1 −0.32, O2 +0.03, O3 −0.27 and O4 +0.56 Å, measured from the mean of the O atoms. The largest shift in any direction is 1.35 Å, of O.", "Barrier to reversal: at most 1198 meV per atom, at 47% of the way from the crystal to the reference. The points between the two are interpolated and not relaxed, so the hump may be far smaller or absent on a better path, and another route could be easier. Without the hump, the barrier would be the reference's own height.", "Ideal switching field: at most 642 MV/cm, from the path's steepest slope of the energy against the polarisation, with the whole crystal turning over at once. Real crystals switch at far lower fields, by moving the walls between domains, if they don't break down first.", "The path has a gap at every point that was calculated, and the reference's is 3.92 eV.", "Another reference, in space group R-3c, lies 1230 meV per atom above the crystal. It gives no polarisation, since it has no gap, or one under 0.15 eV, in r²SCAN (whose gaps are usually too narrow).", "The search found only far references, which take a large shear, or a shift of over 1.2 Å for some atom or 0.56 Å as a root mean square. A real crystal may well not switch by so long a route.", "A path with a barrier of over 300 meV per atom doesn't show that a field could reverse the crystal."]}, "run_times": {"this_property": ["The learned potential PET-OMat, screening of polarisation-switching paths (34 atoms, 5 paths): 43 s on 4 vCPUs (Intel Xeon).", "r²SCAN relaxation, 5 runs (34 atoms): from 11 s (3×3×3 k-mesh, 2 steps) to 34 s (243 k-points, 2 steps) on 16 vCPUs, summing to 2.2 min.", "r²SCAN single point (34 atoms, 108 k-points): 23 s on 16 vCPUs (Intel Xeon).", "r²SCAN single point with band energies, 2 runs (34 atoms, 3×3×3 k-mesh): 12 s (bands at 36 k-points) and 13 s (bands at 10 k-points) on 16 vCPUs.", "r²SCAN single point with Berry-phase polarisation, 20 runs (34 atoms, 3×3×3 k-mesh): 16 to 36 s each on 4 vCPUs, summing to 9.4 min.", "Together these used 88 vCPU-minutes."]}}